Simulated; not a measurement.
{"formula": "BaCuSi2P3", "space_group": "P2_1/m", "property": "point defect", "of": {"defect": "As on P's site", "site": ["P", "4f", 0.3785, 0.5539, 0.2467]}, "method": {"name": "r²SCAN supercell at one k-point, searched from several starting structures in PBEsol, corrected for its size, and set against HSE06's band edges", "program": "VASP 6.6.1, with our DFT code for the band edges and the permittivity, and pydefect 0.10.1 for the correction", "known_error": "This sort of defect wasn't checked systematically, but donors' levels deeper than 0.1 eV were 0.4 eV from measured ones on average, and anion vacancies' 0.6 eV; formation energies were 0.5 eV off for Schottky and Frenkel pairs, nearly all in halides, and a like calculation of neutral oxygen vacancies was 0.8 eV off."}, "notes": ["An electron that might trap itself beside it wasn't sought. Only the nearest neighbours are listed, so longer bonds may be left out."], "values": {"host_band_gap_eV": 1.14, "stable_charges": [0], "transition_levels": [], "formation_energy_with_fermi_level_at_valence_band_top_eV": {"0": 0.08}, "formation_energy_with_fermi_level_in_mid_gap_eV": 0.08, "growth_for_these_energies": {"favours_the_defect": "most", "chemical_potentials_from_elements_at_0_K_eV": {"As": -0.37, "P": -0.5}, "in_equilibrium_with": ["the phases into which the crystal would decompose, in its place", "solid BaSiP₂ from Alexandria", "solid BaSiAs₂ from Alexandria"]}}, "structure": {"cell": {"a": 4.56, "b": 10.198, "c": 6.97, "beta": 109.24}, "sites": [["Ba", "2e", 0.2207, 0.25, 0.0088], ["Cu", "2e", 0.4138, 0.25, 0.5973], ["Si", "4f", 0.231, 0.559, 0.5274], ["P", "2e", 0.9147, 0.25, 0.3685], ["P", "4f", 0.3785, 0.5539, 0.2467]], "relaxed_in": "r²SCAN", "starting_structure": "a calculated one from the Open Quantum Materials Database"}, "ground_state": {"method": "r²SCAN", "program": "our DFT code", "energy_above_hull_meV_per_atom": 8, "magnetic_order": "none"}, "notes_on_the_results": {"notes": ["Charges from +2 to −2 were calculated, in a supercell of 56 atoms whose images lie 9.5 Å apart. There, at one mean-value k-point, away from Γ, VASP relaxed 16 defect structures with PBEsol, and then, with r²SCAN, the best at each charge that the defect held. A relaxation stops, often at its first step in the second functional, once it is predicted to gain under 4 meV more in the first or 8 meV in the second, and that gain is counted. One that runs out of steps may have up to 50 meV left. The size correction (after Kumagai and Oba) uses a static permittivity of 13.0 to 17.2 by axis. Of two sites it is on the one that is lowest at a charge of 0, by 0.05 eV in PBEsol. Its other charges were started only there, and on another site its levels may differ.", "Aligned by the mean electrostatic potential, HSE06's valence-band top lies 0.28 eV below r²SCAN's, and its conduction-band bottom 0.07 eV above r²SCAN's, whose gap is 0.78 eV with the supercell's settings. Unless it is said below, a deep level stays put while those edges move, so its depth changes by that edge's shift.", "The defect is neutral at every Fermi level, with no level in the gap.", "At a charge of 0, it has 2 Si at 2.37 Å and 1 Cu at 2.44 Å, where P had 2 Si at 2.27 Å and 1 Cu at 2.32 Å.", "These energies put the crystal 9 meV per atom above its competing phases of other formulas, which is within the functional's error, so it is taken as level with them, which narrows the chemical potentials' range or fixes them.", "The remaining notes are on the crystal's structure and ground state.", "At its size, the gap in r²SCAN is typically 20 to 40% too narrow, by our tests, and can be under half the real one."]}, "run_times": {"this_property": ["Our DFT code, r²SCAN single point (14 atoms, 40 k-points): 11 s on 4 vCPUs (AMD EPYC).", "Our DFT code, HSE06 single point with band energies (14 atoms, 48 k-points, bands at 2 k-points): 2.7 min on 16 vCPUs (AMD EPYC).", "Our DFT code, r²SCAN single point with band energies (14 atoms, 81 k-points, bands at 4 k-points): 10 s on 4 vCPUs (AMD EPYC).", "Our DFT code, r²SCAN DFPT Γ-point phonons, permittivity and Born charges with their ground state (14 atoms, 90 k-points, further k-points of its own for the field's response): 2.5 min on 16 vCPUs (AMD EPYC).", "pydefect, finite-size charge corrections, 12 runs: 2 to 4 s each on 4 vCPUs, summing to 28 s.", "Its runs, timed or not, include those on the perfect crystal, and any on an element, but not those behind its hull of competing phases."]}}